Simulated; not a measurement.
{"formula": "Ni2MnGa", "space_group": "Fm-3m", "property": "the elastic constants, and the bulk, shear and Young's moduli", "method": {"name": "small strains, starting from the crystal as relaxed in PBEsol", "program": "our DFT code", "run_in": "PBEsol", "as_run": ["Our DFT code strained the relaxed crystal, in PBEsol."], "in_general": "The cell is strained slightly along each independent direction, its atoms are relaxed, and the elastic constants are read from the stresses, in the ground state's own method and magnetic order. The moduli are Hill's means for a dense polycrystal at 0 K. They say how a perfect crystal gives at first, and nothing of when it yields or breaks. Our DFT code, VASP or ABINIT gives the forces and stresses, and our own scripts fit the constants to them. Outside our DFT code they also relax the atoms, and they correct VASP's stress for its cutoff."}, "notes": ["Our DFT code strained the relaxed crystal, in PBEsol."], "caution": "Some of these results are doubtful; see the notes after them.", "values": {"bulk_modulus_in_GPa": 183, "shear_modulus_in_GPa": 44, "Young's_modulus_in_GPa": 122}, "structure": {"cell": {"a": 5.711}, "sites": [["Ni", "8c", 0.25, 0.25, 0.25], ["Mn", "4a", 0, 0, 0], ["Ga", "4b", 0.5, 0.5, 0.5]], "relaxed_in": "PBEsol", "starting_structure": "a calculated one from the Materials Project"}, "notes_on_the_results": {"notes": ["Elastic constants in GPa (atoms relaxed under strains of about 2%): C₁₁ = 189, C₁₂ = 180, C₄₄ = 125.", "A polycrystal, by Hill's mean: bulk modulus 183 GPa, shear modulus 43.8 GPa, Young's modulus 122 GPa, Poisson's ratio 0.39. The crystal is so anisotropic that the mean is only a rough guide, since Reuss's and Voigt's bounds put the shear modulus between 10.8 and 76.9 GPa."]}, "run_times": {"this_calculation": ["Our DFT code, PBEsol relaxation in a fixed cell for the elastic constants, 3 runs (4 atoms, 18×18×18 k-mesh, spin-polarised): from 9 s (1 step) to 87 s (3 steps) on 16 vCPUs, summing to 2.3 min."]}}